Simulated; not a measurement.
{"formula": "Pd9Au2Bi", "space_group": "P4/mmm", "property": "plasma frequency and Fermi velocity", "method": {"name": "r²SCAN", "program": "The DFT code and BoltzTraP2 26.3.1", "known_error": "In our tests on 28 metals, its plasma frequencies missed the measured ones by 13% in the median and were mostly too high, most of all in the magnets Fe and FeSn, at 1.7 and 2.6 times the measured."}, "notes": ["BoltzTraP2 interpolated the bands from 1734 irreducible k-points. The sums over the Fermi surface are at 300 K, without spin–orbit coupling. The plasma frequency is Drude's, unscreened. All electrons are taken to have one mean free path λ, which isn't calculated. Correlations that make electrons heavier are left out."], "values": {"plasma_frequency_eV": 2.99, "rms_fermi_velocity_1e5_m_per_s": 2.73, "resistivity_times_mean_free_path_1e-16_ohm_m2": 18.6, "lowest_plasma_frequency_eV": 2.83, "highest_plasma_frequency_eV": 3.06, "resistivity_times_mean_free_path_along_best_axis_1e-16_ohm_m2": 17.7, "resistivity_times_mean_free_path_along_worst_axis_1e-16_ohm_m2": 19.0}, "structure": {"cell": {"a": 4.06, "c": 11.695}, "sites": [["Pd", "1a", 0, 0, 0], ["Pd", "2e", 0, 0.5, 0.5], ["Pd", "2g", 0, 0, 0.3359], ["Pd", "4i", 0, 0.5, 0.172], ["Au", "2h", 0.5, 0.5, 0.3382], ["Bi", "1c", 0.5, 0.5, 0]], "relaxed_in": "r²SCAN", "starting_structure": "a calculated one from the Alexandria database"}, "ground_state": {"method": "r²SCAN", "program": "dft", "energy_above_hull_meV_per_atom": 14, "magnetic_order": "none"}, "notes_on_the_results": {"notes": ["The plasma frequency is 3.06 eV in the ab plane and 2.83 along c, with a root mean square of 2.99. On their own k-mesh, these sums have 0.73 states per eV and atom at the Fermi level.", "The resistivity times λ is 19.0 × 10⁻¹⁶ Ω m² in the ab plane and 17.7 along c, with a harmonic mean of 18.6."]}, "run_times": {"this_property": ["r²SCAN single point with band energies (12 atoms, 256 k-points, bands at 50 k-points): 17 s on 4 vCPUs (AMD EPYC).", "r²SCAN single point with band energies, 10 runs (12 atoms, 256 k-points): from 11 s (bands at 115 k-points) to 53 s (bands at 320 k-points) on 16 vCPUs, summing to 4.9 min.", "BoltzTraP2, band interpolation and Boltzmann transport, 5 runs (12 atoms, 10 bands): from 6 s (50 irreducible k-points) to 29 s (1,734 irreducible k-points) on 4 vCPUs (AMD EPYC), summing to 56 s.", "Together these used 84 vCPU-minutes."]}}